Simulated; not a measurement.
{"formula": "C7H12Cl3CuNO", "space_group": "P-1", "property": "magnetic ground state among collinear orders", "method": {"name": "r²SCAN+rVV10", "program": "dft", "known_error": "On insulators without a U in our tests, it told rightly whether a magnet has a net moment or is an antiferromagnet in 124 of 135, missed measured ordered moments by 0.4 μB on average, and gave an order to 9 of 22 that really have none. Its competing phases and elements may have used any of our builds. Put on one zero, their energies agreed within 0.13 meV per atom in nine of ten, but about one magnetic run in fifty ended in another state."}, "notes": ["The moments are spins alone, and a site's is that within a sphere whose radius is about 0.4 of its atom's shortest bond.", "A label such as Cl1 counts that element's sites, in the structure's order.", "r²SCAN binds monovalent Cu in oxides too weakly against divalent Cu and the metal, by about 0.1 eV for each Cu atom in our test against measurement. So it makes Cu₂O unstable against CuO and Cu, though the real one is stable. r²SCAN binds monovalent Cu in halides too weakly against divalent Cu and the metal, by 0.3 to 0.5 eV for each Cu atom in our tests against measurement. So it makes the real CuCl, CuBr and CuI unstable, and halides with less Cu too stable.", "Without a U, the gap in r²SCAN+rVV10 of a compound with moments on an open d shell can be several times too narrow."], "caution": "Some of these results are doubtful; see the notes after them.", "values": {"magnetic_order": "antiferromagnetic", "kind_of_order_is_decided_in_this_method": true, "net_moment_μB_per_formula_unit": 0.0, "site_moments_μB": {"Cu": [0.61, -0.61], "Cl1": [0.09, -0.09], "Cl2": [0.07, -0.07], "Cl3": [0.06, -0.06]}, "list_of_orders": [{"order": "the ground state's order (spins opposed in none of the Cu–Cu pairs at 3.70 Å, all at 6.11 Å, all at 6.15 Å and none at 8.16 Å)", "energy_meV_per_magnetic_atom": -11.3}, {"order": "spins opposed in none of the Cu–Cu pairs at 3.70 Å, all at 6.11 Å, all at 6.15 Å and all at 8.16 Å", "energy_meV_per_magnetic_atom": -11.3}, {"order": "spins opposed in all of the Cu–Cu pairs at 3.70 Å, all at 6.11 Å, all at 6.15 Å and none at 8.16 Å", "energy_meV_per_magnetic_atom": -11.1}, {"order": "spins opposed in all of the Cu–Cu pairs at 3.70 Å, all at 6.11 Å, all at 6.15 Å and all at 8.16 Å", "energy_meV_per_magnetic_atom": -11.1}, {"order": "parallel spins", "energy_meV_per_magnetic_atom": 0}]}, "structure": {"cell": {"a": 8.521, "b": 8.73, "c": 8.755, "alpha": 60.28, "beta": 87.5, "gamma": 74.07}, "sites": [["N", "2i", 0.2244, 0.4269, 0.388], ["H", "2i", 0.0019, 0.9373, 0.1481], ["H", "2i", 0.0591, 0.7262, 0.6561], ["H", "2i", 0.0893, 0.9633, 0.7238], ["H", "2i", 0.0979, 0.8591, 0.3593], ["H", "2i", 0.0992, 0.328, 0.2054], ["H", "2i", 0.13, 0.1041, 0.392], ["H", "2i", 0.1633, 0.2335, 0.8728], ["H", "2i", 0.2454, 0.4765, 0.2571], ["H", "2i", 0.3218, 0.4618, 0.7307], ["H", "2i", 0.3568, 0.5833, 0.4062], ["H", "2i", 0.433, 0.0111, 0.1571], ["H", "2i", 0.4369, 0.0043, 0.3403], ["Cu", "2i", 0.4237, 0.7546, 0.873], ["C", "2i", 0.0204, 0.0923, 0.7182], ["C", "2i", 0.0734, 0.2512, 0.3416], ["C", "2i", 0.1141, 0.2304, 0.6368], ["C", "2i", 0.1382, 0.3038, 0.4576], ["C", "2i", 0.1807, 0.289, 0.7337], ["C", "2i", 0.27, 0.4158, 0.656], ["C", "2i", 0.2909, 0.4836, 0.4801], ["O", "2i", 0.4305, 0.0859, 0.212], ["Cl", "2i", 0.2891, 0.5382, 0.9879], ["Cl", "2i", 0.359, 0.8338, 0.083], ["Cl", "2i", 0.3871, 0.802, 0.5945]], "relaxed_in": "r²SCAN+rVV10", "starting_structure": "a measured one from the Crystallography Open Database"}, "ground_state": {"method": "r²SCAN+rVV10", "program": "dft", "energy_above_hull_meV_per_atom": 101}, "notes_on_the_results": {"notes": ["By their coarse meshes of k-points, the list's energies can be several meV off.", "Spins are parallel out to 3.70 Å, and opposed in all of the Cu–Cu pairs at 6.11 Å and in all at 6.14 Å. The spins form alternating (−1 1 2) layers, 3.8 Å apart.", "This is the lowest state found from 17 collinear starts. The list's distances and energies, per Cu, are from rougher runs with fewer k-points, on the structure relaxed from parallel spins. With the two compared states relaxed and with the full k-points, this state lies 11.5 meV per Cu below parallel spins. The list leaves out further states, from −6.5 up."]}}